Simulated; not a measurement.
{"formula": "NiRhCu2", "space_group": "C2/m", "property": "electric field gradients and quadrupole couplings", "method": {"name": "r²SCAN", "program": "our DFT code", "known_error": "In our tests on 74 crystals, none a known magnet or with a U, 83 quadrupole couplings lay typically 10% from the measured ones, but small ones can be far off, and in four salts with nearly degenerate d orbitals Fe's Mössbauer splittings were mostly 1.6 to 3 times too large."}, "notes": ["The gradients are for atoms at rest. Vzz is the tensor's principal value of largest size. A coupling is the size of eQVzz/h, for the isotope's tabulated quadrupole moment Q (Stone, IAEA, INDC(NDS)-0833, 2021).", "The gradient at Ni is less sure than the known error says. In our repeats of gradients over 0.3 × 10²¹ V/m² that passed our other checks, our DFT code's and VASP's sizes differed by over a quarter at 17 of 48 sites of Ni and 12 of 44 of Ir, against 4% of all others.", "The gradients are those of the magnetic state, whose order, uneven filling of the orbitals or slight distortion can give a site a gradient or an asymmetry that the structure's symmetry forbids. Where it makes a site's atoms differ, the largest is given. An NQR line leaves out the hyperfine field of that order, which would split it."], "caution": "Some of these results are doubtful; see the notes after them.", "values": {"sites": {"Ni": {"Vzz_1e21_V_per_m2": -3.86, "asymmetry": 0.13, "isotope": "61Ni", "quadrupole_coupling_size_MHz": 15.1, "highest_NQR_line_MHz": 7.58}, "Rh": {"Vzz_1e21_V_per_m2": 4.51, "asymmetry": 0.59}, "Cu": {"Vzz_1e21_V_per_m2": -0.65, "asymmetry": 0.95, "Vzz_axis": "at 72° to its shortest bond (to Cu)", "isotope": "63Cu", "quadrupole_coupling_size_MHz": 3.48, "highest_NQR_line_MHz": 1.98}}}, "structure": {"cell": {"a": 8.53, "b": 2.57, "c": 4.415, "beta": 100.8}, "sites": [["Ni", "2a", 0, 0, 0], ["Rh", "2d", 0, 0.5, 0.5], ["Cu", "4i", 0.253, 0, 0.7577]], "relaxed_in": "r²SCAN", "starting_structure": "a calculated one from the Alexandria database"}, "ground_state": {"method": "r²SCAN", "program": "our DFT code", "energy_above_hull_meV_per_atom": 52, "magnetic_order": "ferromagnetic", "kind_of_order_is_decided_in_this_method": false}, "notes_on_the_results": {"notes": ["By Löwdin's projections, Cu's d orbitals hold 9.76 electrons, and dxy + dx²−y² − (dxz + dyz)/2 − dz² is +0.03, with z along the axis of Vzz. These counts move charge from anions to cations, so they compare only between sites with like neighbours, and to about 0.03 electron. A positive imbalance makes Vzz more positive, but uneven p orbitals, which aren't counted, often outweigh it.", "At Ni and Rh, a coarser mesh of k-points may change the gradient by up to a quarter, or by 0.04 × 10²¹ V/m² where it is small.", "Where the asymmetry is near 1, Vzz's sign and axis say little.", "The remaining notes are on the crystal's structure and ground state.", "The magnetic order is undecided, since the lowest states are too close to rank with confidence. DFT often gives a metal weak moments that the real one lacks, so this one's may not be real.", "The ground state leaves out spin–orbit coupling, which is strong on Rh, and can change or remove the moments, and with them the order and any gap."]}, "run_times": {"this_property": ["Our DFT code, r²SCAN single point with electric field gradients, 2 runs (4 atoms, spin-polarised): 3.2 min (8,192 k-points) and 5.9 min (21,296 k-points) on 16 vCPUs (Intel Xeon).", "Our DFT code, r²SCAN single point (4 atoms, 5,120 k-points, spin-polarised): 2.4 min on 16 vCPUs (Intel Xeon).", "Together these used 3.1 vCPU-hours."]}}